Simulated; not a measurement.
{"formula": "ScMg2Au", "space_group": "Cmcm", "property": "electric field gradients and quadrupole couplings", "method": {"name": "r²SCAN", "program": "dft", "known_error": "These runs use's own PAW data, which differ from the ground state's."}, "notes": ["The gradients are for atoms at rest. Vzz is the tensor's principal value of largest size. A coupling is the size of eQVzz/h, for the isotope's tabulated quadrupole moment Q (Stone, IAEA, INDC(NDS)-0833, 2021).", "Spin–orbit coupling is left out, which can move the gradients at and beside Au. In our tests it moved some heavy elements' by next to nothing, and Bi's in Bi₂Se₃ by over half."], "caution": "Some of these results are doubtful; see the notes after them.", "values": {"sites": {"Sc": {"Vzz_1e21_V_per_m2": 3.25, "asymmetry": 0.0, "isotope": "45Sc", "quadrupole_coupling_size_MHz": 17.3, "highest_NQR_line_MHz": 3.71}, "Mg": {"Vzz_1e21_V_per_m2": -0.94, "asymmetry": 0.16, "isotope": "25Mg", "quadrupole_coupling_size_MHz": 4.5, "highest_NQR_line_MHz": 1.34}, "Au": {"Vzz_1e21_V_per_m2": 14.0, "asymmetry": 0.09, "Vzz_axis": "along a", "isotope": "197Au", "quadrupole_coupling_size_MHz": 185, "highest_NQR_line_MHz": 92.7}}}, "structure": {"cell": {"a": 3.915, "b": 10.204, "c": 8.375}, "sites": [["Sc", "4c", 0, 0.0558, 0.25], ["Mg", "8f", 0, 0.3585, 0.0518], ["Au", "4c", 0, 0.7582, 0.25]], "relaxed_in": "r²SCAN", "starting_structure": "a calculated one from the Alexandria database"}, "ground_state": {"method": "r²SCAN", "program": "dft", "energy_above_hull_meV_per_atom": 40, "magnetic_order": "none"}, "notes_on_the_results": {"notes": ["By Löwdin's projections in the DFT code, Au's d orbitals hold 9.73 electrons, and dxy + dx²−y² − (dxz + dyz)/2 − dz² is 0.00, with z along the axis of Vzz. These counts move charge from anions to cations, so they compare only between sites with like neighbours, and to about 0.03 electron. A positive imbalance makes Vzz more positive, but uneven p orbitals, which aren't counted, often outweigh it.", "The gradient at Au is less sure than the known error says. Those of linear gold(I) were 11 to 38% too small, and those of square-planar gold(III) up to 1.9 mm/s off, most of all where the measured one is near zero.", "At Sc and Mg, a coarser mesh of k-points may change the gradient by up to a quarter, or by 0.04 × 10²¹ V/m² where it is small."]}, "run_times": {"this_property": ["r²SCAN single point with electric field gradients (8 atoms, 2,520 k-points): 3.5 min on 4 vCPUs (Intel Xeon).", "r²SCAN single point with electric field gradients on a coarser k-mesh as a check (8 atoms, 1,152 k-points): 45 s on 4 vCPUs (Intel Xeon).", "r²SCAN single point (8 atoms, 600 k-points): 55 s on 4 vCPUs (Intel Xeon).", "Together these used 21 vCPU-minutes."]}}